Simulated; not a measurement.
{"material": "amorphous Zr₆₃Bi₂₆Nb₆Ta₅ oxide", "family": "optical oxide films and glasses", "design": {"base": "Zr", "second": "Bi", "second_percent": 26, "third": "Nb", "third_percent": 6, "fourth": "Ta", "fourth_percent": 5}, "nominal_atomic_percent": {"Bi": 8.89, "Nb": 2.05, "O": 65.81, "Ta": 1.71, "Zr": 21.54}, "method": "One cell of this glass, which learned potentials quenched from the melt and DFT then relaxed. One cell's values scatter about the glass's. Springs kept the hot anions from pairing. So fast a quench leaves more disorder than a real glass has, and the composition may really crystallise or unmix. VASP then calculated the cells in r²SCAN+rVV10 at one k-point, without spin. A cell counts as relaxed if no force is over 0.15 eV/Å. A learned potential proposes how the ions follow a strain or a field, and directions in which it slides are pinned. That can leave one cell's modulus a fifth too high. The moduli are Voigt's averages, an upper bound. Neighbours are counted within 1.32 times the cation's usual distance to its three nearest anions, and their means are over the cations. The mean bond length averages each kind of bond's median. The formation energy is from the elements' crystals and molecules, whose runs had their own cutoff and k-meshes, with no correction. The electrons' responses are plain r²SCAN's. ε∞ and the Born charges are from our DFT code, by perturbation theory on a 3×3×3 mesh, and the ions' part of κ from its r²SCAN+rVV10 forces at one k-point. For the charges and the ions' part, our DFT code first relaxed each cell's atoms and volume again, in r²SCAN+rVV10. ε∞, the other values and any relaxed structure shown are of the cells as VASP had relaxed them. The spectrum is VASP's, of independent electrons on a 2×2×2 mesh, with the empty bands raised by HSE06's shift. Tauc's line is fitted where α is 30,000 to 200,000 per cm, and no gap is given where it ends well below the cells' lowest transitions. The index is at 633 nm, from our DFT code's ε∞, with that spectrum's dispersion.", "check_against_measurements": {"summary": "Against measurements on dense films and bulk glasses of oxides and oxynitrides, this method's mean error, and its root-mean-square error in a change, were: density 1% low and 5% (45 cases); Young's modulus 18% low and 21% (29 cases); index 1% high and 3% (34 cases); dielectric constant κ 3% low and 37% (76 cases); Tauc gap 13% low and 23% (31 cases, and 1 with no value). Over amorphous materials of all sorts, they were 1% high and 2% for 50 bond lengths, and 1% high and 13% for 53 coordination numbers. No formation energy or thermal conductivity was compared. Those cases had ε∞, the Born charges and the forces from VASP, so the index and κ with our DFT code's haven't been compared with measurements.", "properties": {"density": {"bar": "met", "least_change_taken_as_resolved": "12%"}, "Young's modulus": {"bar": "missed, with an error in a change of 21% (23% among films), against a bar of 11% and 64% for predicting no change", "least_change_taken_as_resolved": "26%"}, "refractive index": {"bar": "missed, with an error in a change of 4.1% among films, against a bar of 3.5% and 19% for predicting no change", "least_change_taken_as_resolved": "7%"}, "dielectric constant κ": {"bar": "missed, with an error in a change of 37% (45% among films), against a bar of 15% and 90% for predicting no change", "least_change_taken_as_resolved": "57%"}, "Tauc gap": {"bar": "missed, with an error in a change of 23%, against a bar of 9% and 39% for predicting no change", "least_change_taken_as_resolved": "26%"}, "mean bond length": {"bar": "missed, with an error in a change of 2.7% among films, against a bar of 2% and 22% for predicting no change", "least_change_taken_as_resolved": "4%"}, "mean coordination number": {"bar": "missed, with an error in a change of 13% (15% among films), against a bar of 10% and 69% for predicting no change", "least_change_taken_as_resolved": "17%"}}}, "known_limit": "In the comparison with measurements, five of nine films with much La or Zr had a calculated κ of 1.6 to 1.8 times the measured one, though two of LaLuO₃ had a third too little. So a rise in κ that comes from adding either may not be real.", "atoms_in_the_cell": {"Bi": 9, "Nb": 2, "O": 63, "Ta": 1, "Zr": 21}, "density_g_per_cm3": 6.432, "youngs_modulus_gpa": 107.561, "mean_coordination": 6.061, "mean_bond_length_angstrom": 2.156, "formation_energy_ev_per_atom": -3.023, "static_dielectric_constant": 25.715, "refractive_index": 2.266, "tauc_gap_ev": 3.792, "bulk_modulus_gpa": 81.85, "shear_modulus_gpa": 41.984, "electronic_dielectric_constant": 4.895, "hse06_gap_between_levels_at_gamma_ev": 4.288, "failures": [], "structure_from_the_learned_potential": {"cubic_cell_side_angstrom": 11.049, "positions_angstrom": {"Bi": [[1.853, 3.183, 6.388], [5.673, 1.887, 1.55], [0.545, 5.413, 3.482], [7.175, 6.705, 4.308], [6.483, 9.459, 1.371], [1.933, 2.319, 2.691], [7.634, 7.254, 9.271], [6.814, 2.534, 5.309], [3.959, 8.634, 9.975]], "Nb": [[3.429, 0.158, 7.414], [9.653, 4.844, 6.707]], "O": [[5.11, 10.826, 2.133], [0.656, 5.358, 10.26], [2.982, 4.846, 8.715], [4.751, 6.658, 5.654], [2.761, 10.1, 10.967], [8.666, 8.414, 3.973], [0.056, 7.494, 3.757], [4.695, 3.792, 2.544], [10.068, 8.492, 0.889], [6.321, 2.075, 9.264], [7.547, 5.827, 2.354], [0.916, 10.159, 2.789], [6.358, 9.203, 10.287], [8.454, 5.346, 8.259], [9.608, 9.16, 7.208], [7.151, 0.457, 0.29], [6.833, 5.836, 10.593], [3.429, 8.78, 3.57], [10.961, 6.67, 6.954], [0.237, 1.538, 4.002], [9.006, 6.222, 5.48], [2.786, 1.846, 8.689], [0.105, 4.312, 5.575], [10.217, 10.172, 4.902], [4.218, 6.009, 0.533], [7.212, 2.103, 3.139], [10.414, 5.87, 1.618], [2.676, 6.267, 4.139], [2.655, 3.474, 4.396], [2.779, 7.1, 7.363], [4.016, 4.182, 6.445], [2.034, 0.926, 6.211], [7.088, 3.602, 0.694], [0.008, 4.243, 8.102], [9.291, 0.011, 2.083], [9.238, 4.686, 10.62], [1.834, 8.232, 1.475], [9.784, 2.479, 1.185], [5.859, 4.496, 8.381], [4.657, 1.516, 7.003], [5.827, 7.292, 8.266], [5.106, 6.313, 2.99], [2.796, 0.596, 3.598], [1.415, 2.929, 10.791], [7.447, 11.002, 7.325], [4.275, 3.425, 10.613], [1.949, 5.567, 1.581], [0.138, 8.01, 9.412], [2.356, 6.998, 10.166], [8.496, 3.477, 6.337], [8.645, 1.17, 5.09], [10.422, 0.599, 7.502], [8.885, 10.431, 9.625], [1.266, 8.917, 5.67], [4.683, 10.755, 8.941], [0.103, 0.367, 10.434], [4.476, 8.552, 1.115], [6.332, 4.552, 4.781], [3.84, 9.743, 6.338], [8.989, 2.329, 9.676], [1.822, 10.472, 8.564], [9.567, 3.817, 3.368], [2.906, 1.115, 1.12]], "Ta": [[9.126, 10.948, 6.448]], "Zr": [[4.555, 2.955, 8.606], [5.805, 5.168, 1.348], [10.708, 3.514, 9.955], [3.001, 10.169, 1.998], [2.071, 0.881, 10.306], [10.131, 9.208, 2.686], [10.819, 9.955, 8.876], [9.218, 0.768, 0.101], [0.522, 7.174, 0.392], [3.12, 8.034, 5.431], [1.208, 10.816, 4.714], [1.204, 6.348, 8.473], [4.534, 5.938, 7.538], [7.483, 3.928, 9.645], [3.313, 7.045, 2.201], [6.718, 0.015, 9.231], [8.94, 4.526, 1.595], [2.735, 4.774, 10.788], [10.293, 8.011, 5.559], [4.3, 4.835, 4.416], [9.406, 1.806, 3.243]]}}, "structure_relaxed_by_dft": {"cubic_cell_side_angstrom": 11.011, "positions_angstrom": {"Bi": [[1.838, 3.155, 6.405], [5.607, 1.889, 1.501], [0.521, 5.395, 3.478], [7.097, 6.665, 4.305], [6.505, 9.442, 1.375], [1.906, 2.323, 2.667], [7.66, 7.258, 9.242], [6.74, 2.482, 5.294], [3.947, 8.582, 9.964]], "Nb": [[3.428, 0.14, 7.385], [9.598, 4.787, 6.671]], "O": [[5.123, 10.796, 2.196], [0.664, 5.322, 10.257], [3.016, 4.81, 8.702], [4.729, 6.628, 5.627], [2.727, 10.054, 10.955], [8.636, 8.39, 3.945], [0.082, 7.516, 3.729], [4.668, 3.768, 2.529], [10.012, 8.499, 0.846], [6.292, 2.065, 9.244], [7.493, 5.843, 2.306], [0.914, 10.149, 2.756], [6.36, 9.143, 10.233], [8.453, 5.362, 8.224], [9.554, 9.115, 7.185], [7.125, 0.434, 0.28], [6.787, 5.812, 10.529], [3.377, 8.753, 3.584], [10.943, 6.603, 6.873], [0.224, 1.541, 3.992], [8.976, 6.155, 5.41], [2.782, 1.854, 8.658], [0.053, 4.171, 5.567], [10.171, 10.135, 4.876], [4.188, 6.061, 0.521], [7.186, 2.091, 3.114], [10.379, 5.869, 1.619], [2.644, 6.242, 4.161], [2.632, 3.451, 4.381], [2.772, 7.065, 7.359], [4.03, 4.139, 6.426], [2.042, 0.919, 6.193], [7.078, 3.589, 0.688], [0.002, 4.222, 8.102], [9.242, 0.028, 2.061], [9.204, 4.698, 10.571], [1.804, 8.191, 1.466], [9.818, 2.5, 1.156], [5.875, 4.479, 8.307], [4.677, 1.496, 7.004], [5.869, 7.29, 8.16], [5.072, 6.277, 2.978], [2.804, 0.605, 3.597], [1.466, 2.922, 10.787], [7.401, 10.97, 7.287], [4.342, 3.477, 10.621], [1.97, 5.497, 1.641], [0.105, 7.95, 9.343], [2.313, 6.973, 10.131], [8.392, 3.433, 6.39], [8.605, 1.175, 5.072], [10.402, 0.595, 7.466], [8.866, 10.41, 9.572], [1.242, 8.909, 5.683], [4.63, 10.723, 8.968], [0.118, 0.387, 10.392], [4.466, 8.558, 1.145], [6.313, 4.54, 4.754], [3.857, 9.69, 6.325], [8.965, 2.327, 9.635], [1.829, 10.428, 8.534], [9.482, 3.816, 3.357], [3.007, 1.147, 1.109]], "Ta": [[9.091, 10.906, 6.421]], "Zr": [[4.547, 2.967, 8.571], [5.763, 5.154, 1.299], [10.686, 3.495, 9.975], [3.037, 10.152, 2.012], [2.097, 0.884, 10.287], [10.083, 9.187, 2.668], [10.791, 9.92, 8.84], [9.197, 0.779, 0.088], [0.493, 7.172, 0.364], [3.069, 7.989, 5.441], [1.197, 10.791, 4.68], [1.189, 6.29, 8.434], [4.559, 5.927, 7.512], [7.468, 3.922, 9.59], [3.286, 7.04, 2.224], [6.677, 0.009, 9.193], [8.885, 4.531, 1.581], [2.733, 4.771, 10.778], [10.237, 7.973, 5.526], [4.267, 4.791, 4.393], [9.34, 1.81, 3.226]]}}, "run_times": ["r²SCAN response to a field in our DFT code, 8 runs (96 to 102 atoms): 33 to 47 s each on one H100.", "r²SCAN+rVV10 relaxation in our DFT code, 4 runs (96 to 102 atoms): 49 to 242 s each on 8 vCPUs (AMD EPYC, Intel Xeon).", "r²SCAN+rVV10 force constants in our DFT code, along moves proposed by the learned potential PET-MAD-S 1.6, 4 runs (96 to 102 atoms): 185 to 226 s each on 8 vCPUs (AMD EPYC)."]}